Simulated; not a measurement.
{"formula": "Mg5Ag5Ga2", "space_group": "C2/m", "property": "orbital make-up of the electronic states", "method": {"name": "r²SCAN, with Löwdin's projections of the states", "program": "our DFT code", "known_error": "In our tests on 61 crystals, our DFT code and VASP agreed within 0.05 eV on a centre and 1 point on a share nine times in ten, but another choice of orbitals often changes a share by 10 to 60% of itself, and typically moves a centre by 0.1 eV, or by 0.3 for an early metal's d and 0.7 for a metal's p."}, "notes": ["Our DFT code projects the states on free atoms' orbitals, made orthogonal by Löwdin's method, and our own script averages over energy, so counts and shares are approximate.", "A shell's centre is the mean energy of the middle 80% of its filled states, over all its element's atoms, and its marks are the means around their 10% and 90% points. Its count includes its share of the bonds, so a formally empty shell has one too.", "Energies are from the Fermi level, and states are counted down to −12 eV, or −17 for Ga 4s and Ga 4p. A shell may have gaps between its marks, so its centre is a mean and needn't be a level. Weight in a distant band can pull a mark far out, and the centre too.", "Densities of states are of both spins, and are converged to about 5%, except beside narrow peaks and in dips. Those at the Fermi level are averaged over about 0.1 eV, so beside a steep edge they take in its tail."], "caution": "Some of these results are doubtful; see the notes after them.", "values": {"filled_shells": {"Ag 4d": {"electrons_per_atom": 9.9, "centre_eV": -5.47, "lower_mark_eV": -6.2, "upper_mark_eV": -4.6}, "Ga 4s": {"electrons_per_atom": 1.5, "centre_eV": -6.18, "lower_mark_eV": -9.5, "upper_mark_eV": -1.6}, "Ga 4p": {"electrons_per_atom": 2.8, "centre_eV": -3.32, "lower_mark_eV": -7.3, "upper_mark_eV": -0.7}}, "states_at_the_fermi_level_per_eV_per_atom": 0.27, "mean_states_per_eV_per_atom_in_ranges_from_the_fermi_level": {"−1.5 to 0 eV": 0.28, "−0.3 to 0 eV": 0.24, "0 to 0.3 eV": 0.27, "0 to 1.5 eV": 0.29}, "shares_at_the_fermi_level_percent": {"Ga 4p": 23, "Ga 4s": 5, "Ag 4d": 5, "the rest": 67}, "states_at_the_fermi_level_per_eV_per_atom_of_its_element": {"Ag 4d": 0.03, "Ga 4s": 0.087, "Ga 4p": 0.36}}, "structure": {"cell": {"a": 13.488, "b": 3.58, "c": 10.326, "beta": 120.18}, "sites": [["Mg", "2a", 0, 0, 0], ["Mg", "4i", 0.0943, 0, 0.7506], ["Mg", "4i", 0.1603, 0, 0.499], ["Ag", "2d", 0, 0.5, 0.5], ["Ag", "4i", 0.237, 0, 0.2535], ["Ag", "4i", 0.4317, 0, 0.7512], ["Ga", "4i", 0.3251, 0, 0.9928]], "relaxed_in": "r²SCAN", "starting_structure": "a calculated one from the Alexandria database"}, "ground_state": {"method": "r²SCAN", "program": "our DFT code", "energy_above_hull_meV_per_atom": 44, "magnetic_order": "none"}, "notes_on_the_results": {"notes": ["Within 1.5 eV of the Fermi level the density of states, per eV and atom and averaged over about 0.1 eV, is highest (0.32) at the lower end of that range. Within 1.5 eV of the Fermi level it is lowest (0.22) at −0.30 eV.", "The rest of the states lies in shells that aren't named, such as most elements' outer s, or in no orbital, as between the atoms. At the Fermi level it is so large that the named shells are a poor description. Most metals' empty p shells aren't projected on, so their neighbours' counts and shares take in part of that weight."]}, "run_times": {"this_property": ["Our DFT code, r²SCAN single point with density of states (12 atoms, 11×11×11 k-mesh, 20×20×20 k-mesh for the density of states): 3.4 min on 16 vCPUs (AMD EPYC)."]}}